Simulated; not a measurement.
{"formula": "Co3Ni", "space_group": "Pm-3m", "property": "magnetic ground state among collinear orders", "method": {"name": "r²SCAN", "program": "dft", "known_error": "On metals of V to Ni other than oxides and halides in our tests, it told rightly whether a magnet has a net moment or is an antiferromagnet in 82 of 96, made strong magnets' net moments 14% too large on average, and gave moments to 13 of 22 that have no magnetic order. Its competing phases and elements may have used one too. Put on one zero, their energies agreed within 0.13 meV per atom in nine of ten, but about one magnetic run in fifty ended in another state."}, "notes": ["The moments are spins alone, and a site's is that within a sphere whose radius is about 0.4 of its atom's shortest bond.", "Moments that are too large can reverse the polarisation's sign, as they do in iron.", "r²SCAN puts the magnetic metals Cr, Fe and Co too low in energy beside many of their compounds, so one that has been made can seem unstable, most of all where that element is among its competing phases.", "In our tests r²SCAN made most magnetic metals' net moments too large, a few by over half. A weak moment can be several times too large, and even a large one may not be real."], "caution": "Some of these results are doubtful; see the notes after them.", "values": {"magnetic_order": "ferromagnetic", "kind_of_order_is_decided_in_this_method": true, "net_moment_μB_per_formula_unit": 6.27, "magnetisation_T": 1.71, "site_moments_μB": {"Co": 1.99, "Ni": 0.7}, "spin_polarisation_at_fermi_level_percent": -67, "list_of_orders": [{"order": "parallel spins", "energy_meV_per_magnetic_atom": 0}, {"order": "spins opposed in 1/4 of the Co–Co pairs at 2.47 Å and half at 3.50 Å (0.5 μB on Ni)", "energy_meV_per_magnetic_atom": 153}, {"order": "spins opposed in 1/3 of the Co–Co pairs at 2.47 Å and 1/3 at 3.50 Å (0.3 μB on Ni)", "energy_meV_per_magnetic_atom": 193}, {"order": "spins opposed in 2/3 of the Co–Co pairs at 2.47 Å and none at 3.50 Å (0.8 to 1.9 μB on Co)", "energy_meV_per_magnetic_atom": 262}]}, "structure": {"cell": {"a": 3.498}, "sites": [["Co", "3c", 0, 0.5, 0.5], ["Ni", "1a", 0, 0, 0]], "relaxed_in": "r²SCAN", "starting_structure": "a calculated one from the Materials Project"}, "ground_state": {"method": "r²SCAN", "program": "dft", "energy_above_hull_meV_per_atom": 14}, "notes_on_the_results": {"notes": ["By their coarse meshes of k-points, the list's energies can be several meV off.", "The polarisation is averaged over about 0.1 eV, and is negative since it favours the minority spin.", "The crystal lies 14 meV per atom above another structure of this formula, one from the Materials Project in space group P6_3/mmc.", "This is the lowest state found from ten collinear starts. The list's distances and energies, per Co or Ni atom, are from rougher runs with fewer k-points, on the structure relaxed from parallel spins. With the two compared states relaxed and with the full k-points, the best other state of short period lies 172 meV per Co or Ni atom higher. An order that turns over less often, as with two layers up and two down, lies closer to parallel spins, at +129 meV per Co or Ni atom with the full k-points, but isn't counted as the best other state. The list leaves out further states, from +262 up."]}}